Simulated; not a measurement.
{"formula": "Sb8Se9S3", "space_group": "P-1", "property": "point defect", "of": {"defect": "Se vacancy", "site": ["Se", "2i", 0.0241, 0.306, 0.7915]}, "method": {"name": "DD-RSH-CAM supercell at one k-point, with the atoms held where r²SCAN+rVV10 left them after a search in PBEsol, and corrected for its size", "program": "VASP 6.6.1, with our DFT code for the band gap and the permittivities, and pydefect 0.10.1 for the correction", "known_error": "Seven anion vacancies' levels were 0.2 eV from measured ones on average."}, "notes": ["VASP then ran DD-RSH-CAM on four of the defect's structures and on the perfect cell, with the atoms held. Those are the states that were stable in r²SCAN or might become so, and the hybrid hasn't tested any other charge. The valence-band top is the perfect cell's highest level, moved by r²SCAN's step from its k-point to the true top, and the gap of 1.4 eV is DD-RSH-CAM's by our DFT code. These values leave out spin–orbit coupling, which narrows the ground state's gap by 0.05 eV. DD-RSH-CAM's share of exact exchange falls from 100% at short range to 7% at long range, which is the inverse of the crystal's electronic permittivity, and is half way between at 0.4 Å.", "The remaining notes are on the crystal's structure and ground state.", "Without spin–orbit coupling, a narrow gap in r²SCAN+rVV10 of a compound of Sb, Te, Hg or Tl can be too wide as well as too narrow."], "caution": "Some of these results are doubtful; see the notes after them.", "values": {"host_band_gap_eV": 1.44, "stable_charges": [2, 0], "further_charges_may_be_stable": true, "transition_levels": [{"charges": "+2/0", "above_valence_band_eV": 0.87, "below_conduction_band_eV": 0.57}]}, "structure": {"cell": {"a": 7.898, "b": 11.54, "c": 12.559, "alpha": 90.37, "beta": 108.2, "gamma": 90.02}, "sites": [["Sb", "2i", 0.0493, 0.0288, 0.3581], ["Sb", "2i", 0.1053, 0.171, 0.9699], ["Sb", "2i", 0.1381, 0.6721, 0.5292], ["Sb", "2i", 0.1985, 0.5413, 0.1464], ["Sb", "2i", 0.3139, 0.4683, 0.8601], ["Sb", "2i", 0.3562, 0.3255, 0.4668], ["Sb", "2i", 0.3852, 0.8298, 0.0282], ["Sb", "2i", 0.4452, 0.9642, 0.6465], ["Se", "2i", 0.0241, 0.306, 0.7915], ["Se", "2i", 0.0596, 0.4459, 0.3689], ["Se", "2i", 0.098, 0.6306, 0.9469], ["Se", "2i", 0.2277, 0.8086, 0.7103], ["Se", "2i", 0.2669, 0.1867, 0.2876], ["Se", "2i", 0.3109, 0.0521, 0.8715], ["Se", "2i", 0.3503, 0.8682, 0.4486], ["Se", "2i", 0.4382, 0.5566, 0.6272], ["Se", "2i", 0.4806, 0.6962, 0.2111], ["S", "2i", 0.1478, 0.1194, 0.5452], ["S", "2i", 0.1834, 0.9383, 0.1169], ["S", "2i", 0.3996, 0.382, 0.0477]], "relaxed_in": "r²SCAN+rVV10", "starting_structure": "an ordered model of a disordered alloy, made by putting other elements into a structure from the Materials Project or the Crystallography Open Database and relaxing it with the learned potential PET-OMat"}, "ground_state": {"method": "r²SCAN+rVV10", "program": "our DFT code", "energy_above_hull_meV_per_atom": 3, "magnetic_order": "none"}, "notes_on_the_results": {"notes": ["Charges from +2 to 0 were calculated, in a supercell of 80 atoms whose images lie 12.6 Å apart. There, at one mean-value k-point, away from Γ, VASP relaxed nine defect structures with PBEsol, and then, with r²SCAN+rVV10, the best at each charge that the defect held. A relaxation stops, often at its first step in the second functional, once it is predicted to gain under 4 meV more in the first or 8 meV in the second, and that gain is counted. One that runs out of steps may have up to 50 meV left. The size correction (after Kumagai and Oba) uses a static permittivity taken as 12 to 95 by axis. In our DFT code's perturbation theory with r²SCAN a polar vibration is too near zero in frequency to fix the permittivity, and that vibration is taken as real and very soft. Of three sites it is on the one that is lowest at a charge of +2, by 0.22 and 0.44 eV in PBEsol. Its other charges were started only there, and on another site its levels may differ. Of the nine sites that Se has, only three were calculated.", "As the Fermi level rises through the gap, the defect's charge goes from +2 to 0. (+2/0) lies 0.87 eV above the valence-band top and 0.57 eV below the conduction-band bottom. It takes more than one electron at once (negative U), and there the charge +1 lies 0.52 eV higher. No negative state was found to be stable in the gap.", "Counting from the valence-band top, the study from r²SCAN+rVV10's energies, in HSE06's gap of 1.5 eV, has (+2/0) at 0.81 eV. That puts (+2/0) 0.67 eV below HSE06's conduction-band bottom.", "At a charge of +2, its 3 nearest Sb (at first 2.65 to 2.87 Å away) move by 0.2 to 0.6 Å outwards. At a charge of 0, its 3 nearest Sb (at first 2.65 to 2.87 Å away) move by up to 0.2 Å outwards and 0.5 Å inwards.", "No run was made at a negative charge, since the search stops where PBEsol shows no level of the defect's own for more electrons, so such a state isn't ruled out."]}, "run_times": {"this_property": ["Our DFT code, r²SCAN DFPT permittivity and Born charges with their ground state (40 atoms, 24 k-points, further k-points of its own for the field's response): 11 min on 16 vCPUs (AMD EPYC).", "Our DFT code, RPA@r²SCAN dielectric matrix at one q-point with its ground state (40 atoms, 1 k-point, 4,536 empty bands, 100 eV screening cutoff): 7.5 min on 16 vCPUs (AMD EPYC).", "Our DFT code, DD-RSH-CAM single point (40 atoms, 6 k-points): 6.0 min on 32 vCPUs (AMD EPYC).", "Our DFT code, DD-RSH-CAM's screened stand-in single point with band energies (40 atoms, 6 k-points, bands at 4 k-points): 12 min on 32 vCPUs (AMD EPYC).", "Our DFT code, r²SCAN single point, 2 runs (40 atoms): 44 s (12 k-points) and 79 s (40 k-points) on 4 vCPUs.", "Our DFT code, r²SCAN single point with band energies, 4 runs (40 atoms): from 21 s (20 k-points, bands at 4 k-points) to 71 s (12 k-points, bands at 29 k-points) on 16 vCPUs, summing to 3.0 min.", "Our DFT code, r²SCAN single point with band energies (40 atoms, 12 k-points, bands at 15 k-points): 45 s on 4 vCPUs (AMD EPYC 9R45).", "Our DFT code, HSE06 single point with band energies (40 atoms, 6 k-points, bands at 4 k-points): 9.2 min on 32 vCPUs (AMD EPYC).", "Our DFT code, r²SCAN DFPT Γ-point phonons, permittivity and Born charges with their ground state (40 atoms, 24 k-points, further k-points of its own for the field's response): 30 min on 16 vCPUs (AMD EPYC).", "Our DFT code, r²SCAN DFPT Γ-point phonons with their ground state (40 atoms, 84 k-points): 38 min on 16 vCPUs (AMD EPYC).", "pydefect, finite-size charge corrections, 14 runs: 2 to 6 s each on 4 vCPUs, summing to 43 s.", "Its runs, timed or not, include those on the perfect crystal, and the semilocal search for the defect's structures."]}}